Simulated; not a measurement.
{"formula": "Na3IrCl6", "space_group": "P2_1/c", "property": "Bader charges", "method": {"name": "r²SCAN, with Bader's analysis of the density", "program": "our DFT code", "known_error": "In our tests on over 100 crystals, our DFT code's and VASP's mean charges of an element differed by 0.01 e in the median, and by about 0.3 e at most, in perchlorates, where our DFT code's match a calculation with all the electrons."}, "notes": ["A Bader charge is not an oxidation state: in a salt it's usually smaller, and in an alloy it also counts how the atoms share the space.", "Our own script averages the atoms' charges, and gives any maximum of the density on a bond between two like atoms of a non-metal or metalloid to those atoms.", "The values leave out spin–orbit coupling.", "The remaining notes are on the crystal's structure and ground state.", "In our tests on compounds of Rh, Ir, Pd, Pt or Au with oxygen or a halogen, the gap in r²SCAN was typically 30 to 50% narrower than HSE06's, which may itself be too wide.", "With spin–orbit coupling a gap in r²SCAN is usually too narrow, so it needn't be nearer the real one than the gap without."], "structure": {"cell": {"a": 6.589, "b": 6.997, "c": 11.669, "beta": 124.19}, "sites": [["Na", "2a", 0, 0, 0], ["Na", "4e", 0.2162, 0.0873, 0.7479], ["Ir", "2d", 0.5, 0, 0.5], ["Cl", "4e", 0.1452, 0.1734, 0.4379], ["Cl", "4e", 0.2708, 0.7131, 0.4314], ["Cl", "4e", 0.4047, 0.0455, 0.2737]], "relaxed_in": "r²SCAN", "starting_structure": "a calculated one from the Alexandria database"}, "values": {"mean_charges_e": {"Na": 0.89, "Ir": 1.07, "Cl": -0.62}, "mean_basin_volumes_Å3": {"Na": 9.5, "Ir": 15.0, "Cl": 29.8}}, "ground_state": {"method": "r²SCAN", "program": "our DFT code", "energy_above_hull_meV_per_atom": 26, "magnetic_order": "none"}, "run_times": {"this_property": ["Our DFT code, r²SCAN single point with Bader charges (20 atoms, 96 k-points): 15 s on 16 vCPUs (Intel Xeon)."]}}